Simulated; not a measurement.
{"formula": "PbF2", "space_group": "Fm-3m", "property": "a first look at the mean thermal expansion and, from orthorhombic up, each axis's", "method": {"name": "quasi-harmonic phonons in a learned potential, starting from the crystal as relaxed in r²SCAN", "program": "the learned potential PET-MAD", "settings": {"potential": "PET-MAD"}, "run_in": "PET-MAD", "by_quantity": ["bulk modulus: PET-MAD, Reuss's bound at 300 K, on a structure that the potential relaxed and DFT didn't", "Grüneisen parameter, linear thermal expansion: PET-MAD, quasi-harmonic to first order, on a structure that the potential relaxed and DFT didn't, at 300 K", "heat capacity: PET-MAD, quasi-harmonic to first order, at constant pressure, on a structure that the potential relaxed and DFT didn't, at 300 K"], "in_general": "The potential, not DFT, relaxes the crystal, whose phonons are calculated with it pulled and pushed. Grüneisen's relation gives the expansion, at the volume of 0 K. A potential's phonons can change erratically with strain. Which axis expands most is often wrong. The potential gives the forces and stresses. Our own scripts relax the crystal and take its compliance and force constants by finite differences, phonopy interpolates those, and the scripts sum over the modes.", "caveats": ["This first-order formula was chosen here over the full quasi-harmonic one because it matched measured expansions better, and this crystal may have been among those compared."]}, "values": {"mean_linear_thermal_expansion_at_300_K_by_a_learned_potential_in_10⁻⁶/K": 27.1, "mean_linear_thermal_expansion_from_300_to_1000_K_by_a_learned_potential_in_10⁻⁶/K": null, "mean_Grüneisen_parameter_at_300_K_by_a_learned_potential": 2.64, "thermal_pressure_coefficient_at_300_K_by_a_learned_potential_in_MPa/K": 5.94, "Reuss_bulk_modulus_at_300_K_by_a_learned_potential_in_GPa": "69.0 (and 74.6 at 0 K without vibrations)", "heat_capacity_at_constant_pressure_at_300_K_by_a_learned_potential_in_J/(K·mol_of_atoms)": 25.2, "thermal_expansion_along_a_at_300_K_by_a_learned_potential_in_10⁻⁶/K": 27.1, "thermal_expansion_along_b_at_300_K_by_a_learned_potential_in_10⁻⁶/K": 27.1, "thermal_expansion_along_c_at_300_K_by_a_learned_potential_in_10⁻⁶/K": 27.1}, "structure": {"cell": {"a": 5.921}, "sites": [["Pb", "4a", 0, 0, 0], ["F", "8c", 0.25, 0.25, 0.25]], "relaxed_in": "r²SCAN", "starting_structure": "a measured one from the Crystallography Open Database"}, "notes_on_the_results": {"notes": ["Thermal expansion, quasi-harmonic to first order, in the learned potential PET-MAD, which learned r²SCAN. The potential itself relaxed the crystal, to 17.35 Å³ per atom, and every value here is for that structure, which DFT didn't relax. The phonons are on a dense mesh, with the crystal pulled and pushed a little. It leaves out electrons, spins, defects, melting and other changes of phase, and any anharmonicity beyond the modes' shift with strain.", "At 300 K the mean linear coefficient is 27.1 × 10⁻⁶/K. The mean coefficient is 21.2 at 100 K, 26.0 at 200 K, 27.6 at 400 K and 27.8 at 500 K. By 700 K its mean length has changed by over 1.7%, beyond which this first-order theory isn't trusted. At face value, and if the crystal stays solid, it gives an average of 27.9 from 300 to 1000 K, which isn't counted as a result. The modes and the stiffness are kept as at 0 K, so a real crystal's coefficient usually rises further when hot.", "At 300 K the coefficient is the mean Grüneisen parameter, 2.64, times the heat capacity, 2.25 J/(K cm³), over three times the bulk modulus, 73.0 GPa by Reuss's bound, all at the volume that zero-point motion gives at 0 K. The first two multiply to the thermal pressure coefficient, by which the pressure rises at fixed volume: 5.94 MPa/K.", "The lowest third of the modes, at 71 cm⁻¹ on average and with 86% of their kinetic energy on Pb, have a Grüneisen parameter of 3.14, and add 11.2 × 10⁻⁶/K to the mean coefficient. For the middle third (135 cm⁻¹, 87% on F) those are 3.09 and 10.7, and for the highest (237 cm⁻¹, 99% on F) 1.61 and 5.2.", "Zero-point motion changes the static crystal's volume by +0.77%, and warming to 300 K by a further +1.88%. That takes the bulk modulus from the static crystal's 74.6 GPa to 69.0. The heat capacity at 300 K is 23.7 J/(K·mol of atoms) at constant volume, and 25.2 at constant pressure."]}, "run_times": {"this_calculation": ["The learned potential PET-MAD, relaxation (3 atoms): 11 s on 4 vCPUs (AMD EPYC).", "The learned potential PET-MAD, relaxation, and quasi-harmonic phonons in supercells (3-atom unit cell): 29 s on 4 vCPUs (AMD EPYC).", "Together these used 2.7 vCPU-minutes."]}}